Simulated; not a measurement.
{"film": "amorphous Ga–Zn oxide (Ga:Zn = 5:1)", "defect": "one added H", "series": "Added H atoms in amorphous Ga–Zn oxide (Ga:Zn = 5:1), from site to site", "method": "Plane-wave PAW DFT in our DFT code, at the one k-point (¼, ¼, ¼) and at the film's own fixed lattice. r²SCAN found the structures, with the middle of a smooth cutoff at 330 eV in the searches and then at 540 eV. HSE06, DD-PBE0 and HISS are single points at those structures, at 510 eV. DD-PBE0 has 1/ε∞ = 0.309 of exact exchange, by the film's calculated ε∞, and HISS is a double range-separated hybrid. An even number of electrons was relaxed without spin, and then tested for a lower magnetic state in r²SCAN, but in the hybrids only at saddles with a narrow gap. \"HSE06, relaxed\" is no single point, but has each structure converged again in HSE06. At each charge DFT relaxed starting structures about the site, and for a full shell that stayed there a learned potential proposed more. The lowest form at the site was taken, which needn't be the lowest in the cell. Where hops were searched, it then settled, step by step, into any lower minimum that it reaches with its electrons kept, either over less than 0.2 eV or, if that minimum is no hop away, by a way no higher than its lowest hop. Values are for the settled form unless they say otherwise. H was searched throughout one sphere, of radius 3.5 Å about an O, so its forms lie at different places. At +1 it's a hydroxyl. At −1 it was searched as H⁻ on metal, and separately as a hydroxyl beside two electrons that metals trap within 4.2 Å of the H, and a level takes the lower of those in each method unless it says otherwise. That second search mostly began by drawing two metals together as the O between them made way. It had no learned potential, hops or settling, so how fast its form arises is unknown, and charge 0 wasn't started from it. A hop moves an O or H by over 1.5 Å to another site, or changes what an H is bonded to. It keeps any trapped electrons at every minimum and saddle on its way, and in r²SCAN has a barrier back of at least 0.15 eV. Its barrier is r²SCAN's highest saddle over the start, with no zero-point energy or correction for images. Where it has several, those within 0.1 eV of that one were tested too, and some lower ones, as where its prefactor is large. Its rate adds the waiting time over any of them that lengthens the wait by a quarter or more in some method. An untested one may still be the slowest. A rate is along that one way, and counts no time in any minimum but the start. A hop's end may fall further. A single hop may be undone, so these aren't the activation energies of diffusion. Climbing-image nudged elastic bands (NEBs) ran towards the likeliest neighbouring minima. A saddle was sought at each hump, and any that converged was relaxed down both sides, until saddles, or NEBs with no hump, joined the two ends, or a few rounds had run. The lowest hops found are given, with each sort of end in turn. Rates are from harmonic transition-state theory with quantum modes and no thermal expansion, times Skodje and Truhlar's tunnelling factor for a parabolic barrier. A prefactor is one saddle's rate divided by exp(−barrier/kT), so it includes the zero-point energy, which the barrier leaves out. Every method's rate has r²SCAN's prefactor, in which any other mode within 15 cm⁻¹ of zero counts as 15. The modes are the whole cell's, at the lower cutoff. Structures and charges are r²SCAN's. In, Ga and Zn count as bonded to O within 2.65, 2.35 and 2.5 Å, and to H within 2.45, 2.2 and 2.25. A bond to O is broken or made if it passes that by 0.15 Å on both sides. Coordinates are in Å from the O, the vacant site, the H or the middle of two H.", "film's_making": "The film is modelled by 8 cubic, periodic and stoichiometric cells of 174 atoms, with no surface and no hydrogen of their own. A learned potential cooled each from a melt, at 10 K/ps from 1,900 to 700 K, at no pressure. r²SCAN relaxed the cells to zero pressure, though a cube keeps a shear stress of about 1 GPa, and aged them: it put a vacancy (neutral, and +2) or a proton at each O, or a hydride beside each metal atom, relaxed, undid that and relaxed again, and kept any form that was over 0.04 eV lower with no O–O or metal–metal bond. A wider search can still find lower ones. A sputtered or ALD film isn't made so, and its structure may differ.", "known_errors": "At 34 sites r²SCAN's search was repeated with twice the effort and another seed. Of their 50 lowest barriers, 37 stayed within 0.05 eV. The rest moved by a median of 24%, and three several-fold, mostly as the defect began in another form. At the full cutoff and with opposite finite differences, 12 hops' r²SCAN prefactors moved by 0.08 of a decade (root mean square; 20%), but the harmonic approximation itself wasn't tested. Converged again in cells eight times as large, in r²SCAN at the lower cutoff, 61 barriers moved by 0.10 eV (root mean square; 12% of their mean), and most where the defect rearranges the film widely. Nine more had saddles whose filled level lay over r²SCAN's conduction edge or within 0.3 eV of it, and at least four of those ionised. Even with their electrons kept at the defect, the nine fell by 25% on average (17% in HSE06 at those structures), and two by over 75%. At the same structures, 31 r²SCAN barriers differed in VASP by 0.05 eV (root mean square; 6%). Against the RPA at the same structures, 36 barriers of defects with H were on average 12% lower in r²SCAN, and 7 to 8% in HSE06 and DD-PBE0, while HISS's scattered by 12%. For 24 of bare vacancies, the root mean square difference was 5% in HSE06 and DD-PBE0, 10% in r²SCAN and 14% in HISS. ", "lab_check": "We found no measurement of single hops in a film, or of H⁻'s, so only H⁺'s long-range diffusion was tested. For H⁺ in crystalline In₂O₃, HSE06's diffusivity at 450 °C was 6 times the measured one, within our bar of 30 times, but its activation energy was 44% (0.21 eV) too high, which misses our bar of 25%. In amorphous InGaZnO₄, HSE06's diffusivity (a geometric mean of eight cells) was off from four measured ones by a factor of 12 (from the logarithms' root mean square), within the bar of 30, being about 12 times too low at 100 °C and 19 times too high at 400. Its activation energy was 54% (0.44 eV) over the slope through those four, which misses the bar of 25%, and the other methods' were 46 to 68% over. The search was widened after the first comparison, in which HSE06 had a factor of 14 and 61%. The four are from one study, by way of a later paper's figure, of films rich in H whose ratio we took to be 1:1:1, and don't lie on one line: deuterium's slope up to 200 °C is 0.89 eV, and H's from 300 °C is 1.29. In crystalline ZnO, where we set no bar as measured slopes disagree, HSE06's diffusivity at 300 °C was about 85 times two measured ones, which traps may lower. Models of films' anneals and transistors' drift that were built on like calculations have missed their tests against measurements.", "cell": {"atoms": "Ga60 Zn12 O102", "side_Å": 12.78, "film's_density_g/cm³": 5.2}, "site": "cell 6, site 113, an O that was chosen at random, apart from its cell's others", "charges": [{"charge": "+1", "start": {"hydrogen_is": "a hydroxyl", "hydrogen": [{"nearest_O_Å": 1.007, "next_O_Å": 1.56, "between_those_O_Å": 2.55, "nearest_O's_metals": "Ga at 1.89 Å (4 O), Zn at 2.02 Å (4 O), Zn at 2.20 Å (5 O)", "Bader_charge_e": 0.63}]}, "search": "17 relaxations at neighbouring places, 34 NEBs and 40 saddles, after pooling with another search in this cell", "hops": [{"hop": "the proton moves to another O", "saddles_on_the_way": 1, "H_moves_Å": [3.05], "film's_change": {"furthest_move": "O by 0.60 Å", "move_over_0.5_Å": "1 O"}, "saddle": {"its_unstable_mode_moves_most": "H", "hydrogen": [{"nearest_O_Å": 0.976, "next_O_Å": 1.82, "between_those_O_Å": 2.72, "nearest_O's_metals": "Ga at 1.86 Å (4 O), Ga at 1.93 Å (5 O)", "Bader_charge_e": 0.61}], "atoms_within_3.5_Å_of_the_moving_H_xyz": "H 0.00 0.00 0.00; O 0.97 0.08 0.09; O -1.62 0.65 -0.51; Ga -1.28 -0.65 -1.79; Ga 1.38 0.74 1.78; Ga -1.17 2.01 0.65; O -1.55 -1.23 1.46; Ga 1.94 -0.93 -1.24; O 0.40 -0.52 -2.55; O -1.14 -2.33 -1.06; O 0.08 1.99 2.08; O 1.08 -0.65 2.91; O 1.56 2.32 -1.69; Ga -3.10 -0.16 1.19; O 1.68 -2.75 -1.19; Ga -0.71 -1.21 3.14; O 3.24 -1.27 0.16", "imaginary_wavenumber_cm⁻¹": 300}, "end": {"hydrogen_is": "a hydroxyl", "hydrogen": [{"nearest_O_Å": 0.988, "next_O_Å": 1.92, "between_those_O_Å": 2.85, "nearest_O's_metals": "Ga at 1.89 Å (4 O), Ga at 2.00 Å (5 O)", "Bader_charge_e": 0.62}]}, "end_over_the_start_eV": {"r²SCAN": 0.74, "HSE06": 0.74, "DD-PBE0": 0.74, "HISS": 0.72, "HSE06, relaxed": 0.74}, "barrier_eV": {"r²SCAN": 0.95, "HSE06": 0.92, "DD-PBE0": 0.89, "HISS": 0.82, "HSE06, relaxed": 0.93}, "barrier's_range_across_methods": {"eV": 0.13, "percent_of_their_mean": 14}, "zero-point_change_eV": 0.0, "rates": {"100 °C": {"prefactor_THz": 24.0, "log10_of_the_rate_per_second": {"r²SCAN": 0.5, "HSE06": 0.9, "DD-PBE0": 1.4, "HISS": 2.2, "HSE06, relaxed": 0.9}, "range_in_decades": 1.7, "H's_rate_over_D's": 1.2}, "250 °C": {"prefactor_THz": 29.0, "log10_of_the_rate_per_second": {"r²SCAN": 4.3, "HSE06": 4.6, "DD-PBE0": 4.9, "HISS": 5.5, "HSE06, relaxed": 4.6}, "range_in_decades": 1.2, "H's_rate_over_D's": 1.2}, "400 °C": {"prefactor_THz": 33.0, "log10_of_the_rate_per_second": {"r²SCAN": 6.4, "HSE06": 6.6, "DD-PBE0": 6.9, "HISS": 7.4, "HSE06, relaxed": 6.6}, "range_in_decades": 0.9, "H's_rate_over_D's": 1.2}}}, {"hop": "the proton moves to another O", "saddles_on_the_way": 1, "H_moves_Å": [1.98], "film's_change": {"furthest_move": "Zn by 0.82 Å", "move_over_0.5_Å": "1 Zn", "bonds_broken": "1 Ga–O and 4 Zn–O", "bonds_made": "1 Ga–O and 1 Zn–O"}, "saddle": {"its_unstable_mode_moves_most": "H", "hydrogen": [{"nearest_O_Å": 1.204, "next_O_Å": 1.23, "between_those_O_Å": 2.43, "nearest_O's_metals": "Ga at 1.92 Å (5 O), Ga at 2.08 Å (6 O), Zn at 2.42 Å (6 O)", "Bader_charge_e": 0.62}], "atoms_within_3.5_Å_of_the_moving_H_xyz": "H 0.00 0.00 0.00; O 0.43 -1.10 -0.24; O -0.58 1.08 0.15; Zn -1.51 -0.35 -1.49; Ga -0.77 -2.04 0.92; O 1.84 1.16 -1.13; Zn 0.66 2.25 1.04; Ga 2.46 -0.68 -0.40; O 2.28 0.25 1.35; O -1.71 -0.86 2.08; Ga -2.23 1.92 0.15; O -2.23 -1.86 -0.55; O -0.73 0.79 -2.77; Ga 0.80 1.74 -2.49; Ga 1.83 -1.18 2.53; O 0.58 -2.47 2.29; O -3.19 0.92 -1.06", "imaginary_wavenumber_cm⁻¹": 766}, "end": {"hydrogen_is": "a hydroxyl", "hydrogen": [{"nearest_O_Å": 0.992, "next_O_Å": 1.75, "between_those_O_Å": 2.69, "nearest_O's_metals": "Ga at 1.95 Å (5 O), Ga at 2.13 Å (6 O)", "Bader_charge_e": 0.62}]}, "end_over_the_start_eV": {"r²SCAN": 0.83, "HSE06": 0.85, "DD-PBE0": 0.86, "HISS": 0.84, "HSE06, relaxed": 0.85}, "barrier_eV": {"r²SCAN": 1.0, "HSE06": 1.08, "DD-PBE0": 1.13, "HISS": 1.18, "HSE06, relaxed": 1.08}, "barrier's_range_across_methods": {"eV": 0.17, "percent_of_their_mean": 16}, "zero-point_change_eV": -0.17, "rates": {"100 °C": {"prefactor_THz": 3300.0, "log10_of_the_rate_per_second": {"r²SCAN": 2.0, "HSE06": 0.9, "DD-PBE0": 0.2, "HISS": -0.4, "HSE06, relaxed": 0.9}, "range_in_decades": 2.3, "H's_rate_over_D's": 2.8}, "250 °C": {"prefactor_THz": 1100.0, "log10_of_the_rate_per_second": {"r²SCAN": 5.4, "HSE06": 4.7, "DD-PBE0": 4.2, "HISS": 3.7, "HSE06, relaxed": 4.6}, "range_in_decades": 1.7, "H's_rate_over_D's": 2.2}, "400 °C": {"prefactor_THz": 670.0, "log10_of_the_rate_per_second": {"r²SCAN": 7.3, "HSE06": 6.8, "DD-PBE0": 6.4, "HISS": 6.0, "HSE06, relaxed": 6.7}, "range_in_decades": 1.3, "H's_rate_over_D's": 1.9}}}, {"hop": "the proton moves to another O", "saddles_on_the_way": 2, "H_moves_Å": [2.01], "film's_change": {"furthest_move": "Ga by 1.21 Å", "move_over_0.5_Å": "1 Ga, 1 Zn and 1 O", "bonds_broken": "1 Ga–O and 2 Zn–O", "bonds_made": "4 Ga–O and 1 Zn–O"}, "saddle": {"its_unstable_mode_moves_most": "H", "hydrogen": [{"nearest_O_Å": 1.233, "next_O_Å": 1.26, "between_those_O_Å": 2.45, "nearest_O's_metals": "Ga at 1.87 Å (4 O), Zn at 2.03 Å (4 O), Zn at 2.17 Å (5 O)", "Bader_charge_e": 0.61}], "atoms_within_3.5_Å_of_the_moving_H_xyz": "H 0.00 0.00 0.00; O -0.93 0.64 -0.49; O 1.16 -0.26 0.41; Zn 0.42 1.95 0.29; O 0.03 -1.97 -1.29; Ga 1.92 -1.12 -1.22; O 1.45 0.74 -1.95; Zn -1.52 -0.77 -2.03; Ga 1.38 -1.59 1.72; Ga -1.19 -2.51 0.11; O -2.11 -1.28 1.32; O 0.03 2.03 2.21; Ga -2.59 1.51 -0.55; O 0.47 -0.65 3.15; O 0.11 -2.89 1.53; Ga -1.31 -1.01 2.97", "imaginary_wavenumber_cm⁻¹": 1164}, "end": {"hydrogen_is": "a hydroxyl", "hydrogen": [{"nearest_O_Å": 0.979, "next_O_Å": 2.04, "between_those_O_Å": 2.99, "nearest_O's_metals": "Ga at 1.90 Å (4 O), Ga at 2.01 Å (6 O)", "Bader_charge_e": 0.6}]}, "end_over_the_start_eV": {"r²SCAN": 0.69, "HSE06": 0.76, "DD-PBE0": 0.78, "HISS": 0.84, "HSE06, relaxed": 0.77}, "barrier_eV": {"r²SCAN": 1.14, "HSE06": 1.26, "DD-PBE0": 1.33, "HISS": 1.46, "HSE06, relaxed": 1.27}, "barrier's_range_across_methods": {"eV": 0.33, "percent_of_their_mean": 25}, "zero-point_change_eV": -0.2, "rates": {"100 °C": {"prefactor_THz": 12000.0, "log10_of_the_rate_per_second": {"r²SCAN": 0.7, "HSE06": -0.9, "DD-PBE0": -1.9, "HISS": -3.7, "HSE06, relaxed": -1.0}, "range_in_decades": 4.4, "H's_rate_over_D's": 5.8}, "250 °C": {"prefactor_THz": 1900.0, "log10_of_the_rate_per_second": {"r²SCAN": 4.3, "HSE06": 3.2, "DD-PBE0": 2.4, "HISS": 1.2, "HSE06, relaxed": 3.1}, "range_in_decades": 3.1, "H's_rate_over_D's": 3.1}, "400 °C": {"prefactor_THz": 820.0, "log10_of_the_rate_per_second": {"r²SCAN": 6.4, "HSE06": 5.5, "DD-PBE0": 4.9, "HISS": 4.0, "HSE06, relaxed": 5.4}, "range_in_decades": 2.4, "H's_rate_over_D's": 2.4}}}, {"hop": "the proton moves to another O", "saddles_on_the_way": 2, "H_moves_Å": [4.52], "film's_change": {"furthest_move": "O by 0.40 Å", "bonds_made": "1 Ga–O and 1 Zn–O"}, "saddle": {"its_unstable_mode_moves_most": "H", "hydrogen": [{"nearest_O_Å": 0.979, "next_O_Å": 2.09, "between_those_O_Å": 3.02, "nearest_O's_metals": "Ga at 1.87 Å (4 O), Ga at 1.88 Å (4 O)", "Bader_charge_e": 0.61}], "atoms_within_3.5_Å_of_the_moving_H_xyz": "H 0.00 0.00 0.00; O 0.45 -0.58 -0.65; O -0.59 1.81 0.88; Zn -1.21 0.31 1.82; Ga -0.52 -0.22 -2.23; O -1.99 -0.97 0.69; Ga 2.27 -0.16 -0.57; O -0.80 1.56 -2.07; O 2.55 0.41 1.15; O 1.16 -2.08 1.75; Ga -1.65 2.39 -0.64; O -1.97 -1.31 -2.15; Zn -2.02 -2.44 -0.61; O 2.57 1.00 -1.97; Ga 1.42 -3.13 0.15; O 2.89 -1.86 -0.44", "imaginary_wavenumber_cm⁻¹": 240}, "end": {"hydrogen_is": "a hydroxyl", "hydrogen": [{"nearest_O_Å": 0.97, "next_O_Å": 1.96, "between_those_O_Å": 2.78, "nearest_O's_metals": "Zn at 2.02 Å (5 O), Ga at 2.04 Å (5 O)", "Bader_charge_e": 0.57}]}, "end_over_the_start_eV": {"r²SCAN": 0.17, "HSE06": 0.2, "DD-PBE0": 0.21, "HISS": 0.24, "HSE06, relaxed": 0.21}, "barrier_eV": {"r²SCAN": 1.22, "HSE06": 1.22, "DD-PBE0": 1.21, "HISS": 1.18, "HSE06, relaxed": 1.23}, "barrier's_range_across_methods": {"eV": 0.04, "percent_of_their_mean": 4}, "zero-point_change_eV": 0.01, "rates": {"100 °C": {"prefactor_THz": 12.0, "log10_of_the_rate_per_second": {"r²SCAN": -3.3, "HSE06": -3.4, "DD-PBE0": -3.2, "HISS": -2.9, "HSE06, relaxed": -3.5}, "range_in_decades": 0.6, "H's_rate_over_D's": 1.1}, "250 °C": {"prefactor_THz": 15.0, "log10_of_the_rate_per_second": {"r²SCAN": 1.5, "HSE06": 1.4, "DD-PBE0": 1.5, "HISS": 1.8, "HSE06, relaxed": 1.4}, "range_in_decades": 0.4, "H's_rate_over_D's": 1.1}, "400 °C": {"prefactor_THz": 17.0, "log10_of_the_rate_per_second": {"r²SCAN": 4.1, "HSE06": 4.1, "DD-PBE0": 4.2, "HISS": 4.4, "HSE06, relaxed": 4.0}, "range_in_decades": 0.3, "H's_rate_over_D's": 1.1}}}]}, {"charge": "−1", "start": {"hydrogen_is": "H on metal", "hydrogen": [{"nearest_O_Å": 2.431, "its_metals": "Ga at 1.62 Å (4 O)", "Bader_charge_e": -0.47}]}, "search": "22 relaxations at neighbouring places, 12 NEBs and 20 saddles", "ionising": "It can give electrons to the conduction band, as it becomes a hydroxyl. In r²SCAN the lowest such way found has its top 1.75 eV over the start. That is only an upper bound, and has no rate, since the band lies well over its true edge at this k-point.", "hops": [{"hop": "H moves among the metals", "saddles_on_the_way": 1, "H_moves_Å": [2.29], "film's_change": {"furthest_move": "O by 1.70 Å", "move_over_0.5_Å": "2 O", "bonds_broken": "1 Zn–O", "bonds_made": "1 Ga–O"}, "saddle": {"its_unstable_mode_moves_most": "O", "hydrogen": [{"nearest_O_Å": 2.274, "its_metals": "Zn at 1.73 Å (4 O), Ga at 1.90 Å (4 O)", "Bader_charge_e": -0.47}], "moving_O's_metals": "Ga at 1.81 Å (4 O), Ga at 1.86 Å (4 O), Zn at 2.49 Å (4 O)", "atoms_within_3.5_Å_of_the_moving_O_xyz": "O 0.00 0.00 0.00; Ga 0.76 1.64 0.06; Ga -1.49 -0.81 -0.76; Zn 2.15 -0.98 -0.79; H 1.81 0.46 -1.68; Zn 0.33 -2.08 1.47; O -1.38 -2.15 0.51; O 2.06 1.29 1.35; O -0.75 2.75 0.51; O 2.19 -1.68 1.06; O -1.20 -0.88 -2.57; O -1.23 1.99 -2.14; O -3.17 0.02 -1.15; Zn 1.85 0.15 2.86; Ga -1.87 2.18 1.87; O 1.98 2.71 -0.89", "imaginary_wavenumber_cm⁻¹": 106}, "end": {"hydrogen_is": "H on metal", "hydrogen": [{"nearest_O_Å": 2.501, "its_metals": "Zn at 1.64 Å (3 O), Ga at 1.83 Å (4 O)", "Bader_charge_e": -0.45}]}, "end_over_the_start_eV": {"r²SCAN": -0.35, "HSE06": -0.31, "DD-PBE0": -0.29, "HISS": -0.26, "HSE06, relaxed": -0.31}, "barrier_eV": {"r²SCAN": 0.38, "HSE06": 0.4, "DD-PBE0": 0.43, "HISS": 0.51, "HSE06, relaxed": 0.4}, "barrier's_range_across_methods": {"eV": 0.13, "percent_of_their_mean": 31}, "zero-point_change_eV": -0.03, "rates": {"100 °C": {"prefactor_THz": 5.6, "log10_of_the_rate_per_second": {"r²SCAN": 7.7, "HSE06": 7.3, "DD-PBE0": 7.0, "HISS": 5.9, "HSE06, relaxed": 7.3}, "range_in_decades": 1.8, "H's_rate_over_D's": 1.2}, "250 °C": {"prefactor_THz": 4.5, "log10_of_the_rate_per_second": {"r²SCAN": 9.0, "HSE06": 8.8, "DD-PBE0": 8.5, "HISS": 7.8, "HSE06, relaxed": 8.8}, "range_in_decades": 1.3, "H's_rate_over_D's": 1.1}, "400 °C": {"prefactor_THz": 4.1, "log10_of_the_rate_per_second": {"r²SCAN": 9.8, "HSE06": 9.6, "DD-PBE0": 9.4, "HISS": 8.8, "HSE06, relaxed": 9.6}, "range_in_decades": 1.0, "H's_rate_over_D's": 1.1}}}, {"hop": "from H on metal to a hydroxyl", "saddles_on_the_way": 1, "H_moves_Å": [2.43], "film's_change": {"furthest_move": "O by 1.10 Å", "move_over_0.5_Å": "4 O, 3 Ga and 2 Zn", "bonds_broken": "3 Ga–O and 2 Zn–O", "bonds_made": "3 Ga–O and 3 Zn–O"}, "saddle": {"its_unstable_mode_moves_most": "H", "hydrogen": [{"nearest_O_Å": 1.316, "next_O_Å": 2.76, "between_those_O_Å": 2.96, "nearest_O's_metals": "Ga at 1.80 Å (4 O), Ga at 1.81 Å (4 O)", "its_metals": "Ga at 1.60 Å (3 O)", "Bader_charge_e": 0.05}], "atoms_within_3.5_Å_of_the_moving_H_xyz": "H 0.00 0.00 0.00; O 1.01 0.49 -0.68; Ga -0.69 -0.53 1.34; Ga 0.92 2.23 -0.22; Ga 0.64 -0.08 -2.35; O -0.28 -1.75 -2.11; O -0.44 -2.41 1.44; O 0.44 0.06 2.86; O -2.22 0.46 1.96; O 0.42 2.70 1.48; O 2.53 -1.84 0.14; O -2.68 1.53 -0.63; O -0.77 0.79 -3.13; Ga 1.15 -3.04 0.72; O -0.37 3.05 -1.29; Ga -1.68 2.07 -2.16", "imaginary_wavenumber_cm⁻¹": 731}, "end": {"hydrogen_is": "a hydroxyl", "hydrogen": [{"nearest_O_Å": 1.02, "next_O_Å": 2.56, "between_those_O_Å": 2.83, "nearest_O's_metals": "Ga at 1.85 Å (4 O), Ga at 1.92 Å (5 O)", "Bader_charge_e": 0.45}], "trapped_electrons": {"of_the_highest_filled_level": "Ga with 3 O has 25% (and gains 0.90 e)"}}, "end_over_the_start_eV": {"r²SCAN": 2.15, "HSE06": 2.38, "DD-PBE0": 2.61, "HISS": 3.05}, "barrier_eV": {"r²SCAN": 2.35, "HSE06": 2.57, "DD-PBE0": 2.75, "HISS": 3.13, "HSE06, relaxed": 2.56}, "barrier's_range_across_methods": {"eV": 0.78, "percent_of_their_mean": 29}, "zero-point_change_eV": -0.2, "rates": {"100 °C": {"prefactor_THz": 18000.0, "log10_of_the_rate_per_second": {"HSE06": -18.4, "DD-PBE0": -20.9, "HISS": -26.0, "HSE06, relaxed": -18.4}, "range_in_decades": 7.6, "H's_rate_over_D's": 1.7}, "250 °C": {"prefactor_THz": 6600.0, "log10_of_the_rate_per_second": {"HSE06": -8.9, "DD-PBE0": -10.7, "HISS": -14.3, "HSE06, relaxed": -8.9}, "range_in_decades": 5.5, "H's_rate_over_D's": 1.6}, "400 °C": {"prefactor_THz": 4300.0, "log10_of_the_rate_per_second": {"HSE06": -3.6, "DD-PBE0": -5.0, "HISS": -7.8, "HSE06, relaxed": -3.6}, "range_in_decades": 4.2, "H's_rate_over_D's": 1.5}}, "notes": ["At the saddle, in r²SCAN, the highest filled level lies over the conduction edge or within 0.3 eV of it, so in a larger cell the band may take its electrons.", "At the end, in r²SCAN, the highest filled level lies over the conduction edge or within 0.3 eV of it, so in a larger cell the band may take its electrons.", "At the end, relaxing in HSE06 led to another structure, with a move of 0.6 Å, so that has no value.", "Its prefactor is unusually large, as the modes are much softer at the saddle. The harmonic rate may be too high."]}]}], "note_on_the_runs": "A run of rough relaxations has up to four, with the time of all and the steps of the longest.", "run_times": ["rough r²SCAN relaxations of a search, in our DFT code, 11 runs (175 atoms): 103 to 1,140 s each on 4 vCPUs (AMD EPYC, Intel Xeon).", "rough r²SCAN bands, with their saddles and descents, in our DFT code, 39 runs (175 atoms): 347 to 5,084 s each on 4 vCPUs (AMD EPYC, Intel Xeon).", "rough r²SCAN bands, with their saddles and descents, in our DFT code, 7 runs (175 atoms): 474 to 1,812 s each on 8 vCPUs (AMD EPYC, Intel Xeon).", "a rough r²SCAN saddle and its descents, in our DFT code (175 atoms): 498 s on 4 vCPUs (AMD EPYC).", "r²SCAN saddle search and single point, in our DFT code, 7 runs (175 atoms): 215 to 1,310 s each on 8 vCPUs (AMD EPYC, AMD EPYC 9755, Intel Xeon).", "single points in HSE06, DD-PBE0, HISS, with the search for lower states, in our DFT code, 8 runs (175 atoms): 38 to 112 s each on one H100.", "HSE06 saddle search and single point, in our DFT code, 3 runs (175 atoms): 26 to 28 s each on one H100.", "r²SCAN relaxation and single point, in our DFT code, 6 runs (175 atoms): 143 to 633 s each on 8 vCPUs (AMD EPYC, AMD EPYC 9755, Intel Xeon).", "HSE06 relaxation and single point, in our DFT code, 3 runs (175 atoms): 22 to 24 s each on one H100.", "the whole cell's rough r²SCAN force constants, by finite differences, in our DFT code, 5 runs (175 atoms): 3,268 to 10,088 s each on 16 vCPUs (AMD EPYC, Intel Xeon).", "the whole cell's rough r²SCAN force constants, by finite differences, in our DFT code, 3 runs (175 atoms): 174 to 231 s each on one H100.", "single points in HSE06, DD-PBE0, HISS, with the search for lower states, in our DFT code, 4 runs (175 atoms): 1,011 to 3,678 s each on 16 vCPUs (AMD EPYC, Intel Xeon).", "HSE06 saddle search and single point, in our DFT code, 3 runs (175 atoms): 710 to 1,562 s each on 16 vCPUs (AMD EPYC, Intel Xeon).", "HSE06 relaxation and single point, in our DFT code, 3 runs (175 atoms): 464 to 2,157 s each on 16 vCPUs (AMD EPYC, Intel Xeon)."]}